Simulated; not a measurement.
{"formula": "Mn3Co20B6", "space_group": "Fm-3m", "property": "magnetic moments under pressure", "method": {"name": "r²SCAN, from cells of slightly less and more volume with the shape and atoms relaxed, at 0 K", "program": "dft", "known_error": "In our tests of r²SCAN on three strongly magnetic metals, the net moment's fall with pressure was within 12% of the measured one in two of them, but three times too small in YFe₂, and in 29 crystals whose d ln m/d ln V was 1 or more, another meta-GGA found no magnetic order in half, and typically differed by a factor of two in the rest."}, "notes": ["The remaining notes are on the crystal's structure and ground state.", "r²SCAN puts the magnetic metals Cr, Fe and Co too low in energy beside many of their compounds, so one that has been made can seem unstable, most of all where that element is among its competing phases.", "r²SCAN can give a metal moments that are too large, or that the real one lacks, and can choose the wrong order."], "structure": {"cell": {"a": 10.434}, "sites": [["Mn", "4a", 0, 0, 0], ["Mn", "8c", 0.25, 0.25, 0.25], ["Co", "32f", 0.3833, 0.3833, 0.3833], ["Co", "48h", 0, 0.173, 0.173], ["B", "24e", 0.2703, 0, 0]], "relaxed_in": "r²SCAN", "starting_structure": "a calculated one from the Materials Project"}, "values": {"log_moment_slope_with_log_volume": 1.4, "hydrostatic_bulk_modulus_GPa": 202}, "ground_state": {"method": "r²SCAN", "program": "dft", "energy_above_hull_meV_per_atom": 44, "magnetic_order": "ferromagnetic"}, "notes_on_the_results": {"notes": ["With 2% less and more volume (steps of 0.02 in ln V), and the shape and atoms relaxed, in the same magnetic order, the pressure changes by +4.12 and −3.94 GPa, which is a bulk modulus of 202 GPa.", "The integral of the spin density's size, which is 1.52 μB per atom, changes by −3.12% when squeezed and by +2.47% when stretched, so d ln m/d ln V is 1.40. The net moment changes by −1.273 and +0.979 μB per formula unit."]}, "run_times": {"this_property": ["r²SCAN relaxation in a fixed cell, 3 runs (29 atoms, 7×7×7 k-mesh, spin-polarised, 5 steps): 1.9 to 3.4 min each on 16 vCPUs (AMD EPYC), summing to 7.3 min."]}}